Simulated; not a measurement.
{"material": "I4/mmm WSi₂(110) on Pm-3m MgPd(111)", "family": "joints between two conductors", "design": {"substrate": "MgPd", "film": "WSi2", "fit": 1}, "method": "One abrupt interface between two stoichiometric slabs in vacuum, at 0 K, with the film strained to the substrate. Indices are on the axes of each space group's standard setting. Each crystal was relaxed beforehand in r²SCAN+rVV10 in VASP. The learned potential PET-MAD ranked its faces and endings, and with D3 chose the arrangement, and but for magnetic metals and some other magnets set the film's thinning and inner displacements and each slab's far face, which DFT holds as they are. r²SCAN+rVV10 in our DFT code (PAW, 480 eV, dipole correction) relaxed up to 6 Å on each side of the interface, and the same atoms of each slab alone, for up to three pairs of endings. The values are those of the pair with the highest work of separation less the cost of its two cuts, which is the potential's less what the bare slabs gain in DFT.", "check_against_measurements": {"summary": "The works were compared with published values for 30 pairs. The 6 pairs of solid elements, whose values rest on estimated surface energies, were 0.27 J/m² off (root mean square), but the 24 of a metal on a carbide, nitride or boride, mostly measured as liquid drops and then raised by 28% (the median by which the solid metals' calculated surface energies exceed their liquids' measured surface tensions), were 1.3 J/m² too high on average, and their differences hardly beat predicting none (1.15 against 1.26 J/m²). The work functions of 41 faces, nearly all of elements, were 0.31 eV off, and 0.11 eV too low on average. Works between other compounds, and the distance, are unchecked. About a fifth of the library was added after this comparison: most of its magnets, ordered alloys and semimetals, every crystal of over 24 atoms, and those with Pr, Nd or a noble gas.", "properties": {"work of separation": {"bar": "missed, with an error in a change of 1.18 J/m², against a bar of 0.45 and 1.44 for predicting no change", "least_change_taken_as_resolved": "1.45 J/m²"}, "contact potential": {"bar": "missed, with an error in a change of 0.41 eV, against a bar of 0.30 and 0.82 for predicting no change", "least_change_taken_as_resolved": "0.45 eV"}}}, "warnings": ["Nothing tests how far the two crystals would react in time, or whether this interface could be grown. Other faces, endings or oxygen contents can give very different values."], "substrate": {"formula": "MgPd", "space_group": "Pm-3m", "lattice_lengths_A": [3.142, 3.142, 3.142], "face": "(111)", "cells_in_the_ending": 1, "outer_planes_before_relaxing": "Pd, Mg at 0.9 Å, Pd at 1.8 Å, Mg at 2.7 Å", "on_the_relaxed_bare_face": "each element's outermost atom lies at a depth of 0.0 Å for Pd and 0.6 Å for Mg", "bare_work_function_eV": 4.44}, "film": {"formula": "WSi2", "space_group": "I4/mmm", "lattice_lengths_A": [3.204, 3.204, 7.795], "face": "(110)", "cells_in_the_ending": 1, "outer_planes_before_relaxing": "WSi₂, WSi₂ at 2.3 Å", "on_the_relaxed_bare_face": "each element's outermost atom lies at a depth of 0.0 Å for Si and 0.2 Å for W", "note": "The lattice lengths are the unstrained crystal's, and the bare levels the strained film's.", "bare_work_function_eV": 4.29}, "fit": "1 cell of WSi₂(110) on 1 of MgPd(111), with [1-1-1] along [10-1], in 17.1 Å² and 32 atoms; the film is strained by −1.3% and −1.9% in the plane and +0.5% along its normal", "values": {"work_of_separation_J_per_m2": 3.37, "shortest_distance_across_A": 2.39, "contact_potential_eV": -0.15}, "standard_errors": {}, "definitions": {"work_of_separation_J_per_m2": "The energy to part the interface into two relaxed slabs, with the film still strained.", "shortest_distance_across_A": "The shortest distance between an atom of the substrate and one of the film.", "contact_potential_eV": "The film's work function less the substrate's, on the bare faces that join."}, "search": ["the learned potential PET-MAD, with D3's dispersion, relaxed 32 placings of 2 pairs of endings, and has a work of separation of 3.62 J/m² for this one", "MgPd ends, before relaxing and in one cell of its face, in Pd, Mg at 0.9 Å, Pd at 1.8 Å, Mg at 2.7 Å", "WSi₂ ends, before relaxing and in one cell of its face, in WSi₂, WSi₂ at 2.3 Å"], "other_endings": ["in the same DFT with MgPd ending in Mg, Pd at 0.9 Å, Mg at 1.8 Å, Pd at 2.7 Å, which ranks 1.37 J/m² behind: contact potential +0.85 eV and work of separation 2.00 J/m², with a bare work function of 3.45 eV for MgPd and Si–Mg nearest across (its joined cell's furthest atom, of Mg, moved 0.15 Å)"], "bonding": "shortest distance across 2.39 Å (Si–Pd, the film's atom first); contacts within 1.17 times their covalent radii and 0.7 Å of both atoms' shortest: Si–Pd 11.7 per nm² at 2.39 Å, Si–Mg 5.8 per nm² at 2.90 Å, W–Mg 5.8 per nm² at 3.02 Å, W–Pd 11.7 per nm² at 3.03–3.04 Å", "structure": {"cell_A": [[4.444, 0.0, 0.0], [-2.222, 3.848, 0.0], [0.0, 0.0, 38.4]], "symbols": "Mg Pd Mg Pd Mg Pd Mg Pd Mg Pd Mg Pd Mg Pd W Si Si W Si Si W Si Si W Si Si W Si Si W Si Si", "substrate_atoms": 14, "positions_from_the_learned_potential_A": [[0.0, 2.57, 6.74], [2.22, 1.29, 7.78], [0.0, 0.0, 8.52], [0.0, 2.57, 9.47], [2.22, 1.28, 10.4], [-2.22, 3.85, 11.27], [0.0, 2.57, 12.17], [2.22, 1.28, 13.07], [0.0, 0.01, 13.99], [-0.0, 2.58, 14.89], [2.24, 1.31, 15.7], [0.04, 0.04, 16.71], [0.09, 2.64, 17.65], [2.35, 1.38, 18.26], [2.35, 1.39, 31.48], [0.15, 2.68, 31.66], [0.11, 0.09, 31.65], [1.24, 3.31, 29.26], [1.23, 0.75, 29.34], [-0.98, 2.03, 29.34], [2.35, 1.39, 27.05], [0.13, 2.67, 27.05], [0.12, 0.1, 27.05], [1.24, 3.31, 24.8], [1.24, 0.75, 24.8], [-0.99, 2.03, 24.8], [2.35, 1.39, 22.57], [0.13, 2.67, 22.52], [0.12, 0.1, 22.52], [1.24, 3.31, 20.35], [1.21, 0.73, 20.26], [-0.97, 2.04, 20.29]], "relaxed_positions_A": [[0.0, 2.57, 6.74], [2.22, 1.29, 7.78], [0.0, 0.0, 8.52], [0.0, 2.57, 9.47], [2.22, 1.28, 10.4], [-2.22, 3.85, 11.27], [0.0, 2.57, 12.17], [2.22, 1.28, 13.07], [0.01, 0.01, 14.0], [0.0, 2.58, 14.91], [2.25, 1.31, 15.72], [0.06, 0.05, 16.72], [0.11, 2.65, 17.68], [2.38, 1.4, 18.32], [2.37, 1.39, 31.58], [0.17, 2.69, 31.76], [0.12, 0.1, 31.75], [1.25, 3.32, 29.36], [1.25, 0.75, 29.44], [-0.97, 2.04, 29.44], [2.36, 1.39, 27.15], [0.15, 2.68, 27.15], [0.14, 0.11, 27.15], [1.25, 3.32, 24.88], [1.25, 0.75, 24.87], [-0.97, 2.03, 24.87], [2.37, 1.39, 22.63], [0.15, 2.68, 22.57], [0.14, 0.11, 22.58], [1.27, 3.32, 20.39], [1.23, 0.73, 20.3], [-0.93, 2.06, 20.32]], "largest_force_eV_per_A": 0.015}, "run_times": ["structure search with the learned potential PET-MAD and D3 (32 atoms): 66 s on 16 vCPUs (AMD EPYC).", "r²SCAN+rVV10 relaxation of a slab in our DFT code, 5 runs (14 to 32 atoms): 21 to 72 s each on 16 vCPUs (AMD EPYC, Intel Xeon).", "r²SCAN+rVV10 single point of a slab in our DFT code, 5 runs (14 to 32 atoms): 15 to 93 s each on 16 vCPUs (AMD EPYC, Intel Xeon)."]}